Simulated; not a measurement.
{"formula": "CsSbF6", "space_group": "R-3", "property": "Seebeck coefficient against doping and temperature", "of": {"carriers": "holes"}, "method": {"name": "Boltzmann equation at a constant relaxation time, on HSE06's bands with spin–orbit coupling, as our own script fitted them to its levels and r²SCAN's", "program": "The DFT code and BoltzTraP2 26.3.1", "known_error": "In our only tests with gaps over 1 eV in r²SCAN, on three oxides and TiCoSb, whose gaps reach 2.2 eV, it fell short of all 14 measured coefficients, typically by a third."}, "notes": ["BoltzTraP2 interpolated the bands from 78 k-points that symmetry leaves distinct, and misses further points near the edges by about 1 meV.", "Each mass is that of one parabolic band with as many holes and the same conductivity or Seebeck coefficient.", "The values without an axis are for grains of all orientations side by side.", "While one sign of carrier conducts, the coefficient depends on how the relaxation time changes with energy, and not on its length. The second set of values has scattering in proportion to the density of states, which in doped crystals missed measurements by more, nearly always falling short, and sometimes had the wrong sign.", "Doping only moves the Fermi level in the static crystal's bands, which is crude at 10²¹ per cm³. Phonon drag and polarons are left out, and whether the crystal can be so doped or so heated isn't calculated.", "The remaining notes are on the crystal's structure and ground state.", "The gap of a halide in r²SCAN is typically 25 to 35% too narrow, by our tests."], "caution": "Some of these results are doubtful; see the notes after them.", "values": {"net_doping_per_cm3": [1e+18, 1e+19, 1e+20, 1e+21], "seebeck_coefficient_microvolt_per_K": {"300 K": [852, 654, 456, 256], "600 K": [901, 703, 505, 306], "900 K": [924, 726, 527, 328]}, "seebeck_coefficient_with_scattering_by_density_of_states_microvolt_per_K": {"300 K": [838, 639, 441, 244], "600 K": [915, 717, 518, 321], "900 K": [958, 760, 561, 364]}, "seebeck_coefficient_by_axis_microvolt_per_K": {"a": {"300 K": [853, 654, 456, 256], "600 K": [896, 698, 500, 301], "900 K": [917, 719, 521, 321]}, "c": {"300 K": [851, 652, 454, 257], "600 K": [916, 717, 519, 321], "900 K": [940, 743, 544, 346]}}, "conductivity_over_relaxation_time_1e18_per_ohm_m_s": {"300 K": [0.0014, 0.014, 0.14, 1.4], "600 K": [0.00086, 0.0086, 0.085, 0.83], "900 K": [0.00063, 0.0063, 0.063, 0.62]}, "conductivity_over_relaxation_time_by_axis_1e18_per_ohm_m_s": {"a": {"300 K": [0.0016, 0.016, 0.16, 1.6], "600 K": [0.00095, 0.0095, 0.095, 0.92], "900 K": [0.00069, 0.0069, 0.068, 0.67]}, "c": {"300 K": [0.001, 0.01, 0.1, 0.98], "600 K": [0.00067, 0.0067, 0.067, 0.65], "900 K": [0.00053, 0.0053, 0.053, 0.52]}}, "fermi_level_below_the_valence_band_top_eV": {"300 K": [-0.21, -0.15, -0.09, -0.03], "600 K": [-0.47, -0.35, -0.23, -0.11], "900 K": [-0.74, -0.56, -0.38, -0.2]}, "conductivity_mass_in_electron_masses": {"300 K": [20, 20, 20, 21], "600 K": [33, 33, 33, 34], "900 K": [44, 44, 45, 45]}, "seebeck_mass_in_electron_masses": {"300 K": [16, 16, 16, 15], "600 K": [12, 12, 12, 12], "900 K": [9.3, 9.3, 9.3, 9.2]}, "highest_power_factor_over_relaxation_time_1e10_W_per_m_K2_s": {"300 K": 8.9, "600 K": 7.8, "900 K": 6.7}, "doping_at_that_power_factor_per_cm3": {"300 K": 1e+21, "600 K": 1e+21, "900 K": 1e+21}, "seebeck_coefficient_at_that_power_factor_microvolt_per_K": {"300 K": 256, "600 K": 306, "900 K": 328}, "gap_of_these_bands_eV": 7.83}, "structure": {"cell": {"a": 7.867, "c": 8.088}, "sites": [["Cs", "3a", 0, 0, 0], ["Sb", "3b", 0, 0, 0.5], ["F", "18f", 0.051, 0.2156, 0.6376]], "relaxed_in": "r²SCAN", "starting_structure": "a measured one from the Crystallography Open Database"}, "ground_state": {"method": "r²SCAN", "program": "dft", "energy_above_hull_meV_per_atom": 0, "magnetic_order": "none"}, "notes_on_the_results": {"notes": ["The holes are so heavy that they may hop rather than move in bands, which the calculation assumes.", "The bands are r²SCAN's, corrected by a fit to HSE06's own levels at 61 k-points. Near the edges the fit misses a point that is left out of it by about 8 meV, on average.", "The bands have a gap of 7.83 eV, against a gap of 6.39 eV in r²SCAN with spin–orbit coupling.", "Within 0.3 eV of their top, the valence bands have maxima at the zone-boundary point k = (0.5, 0, 0.5) (one valley), at the zone-boundary point k = (0.5, 0, 0.5) (one valley, 0.06 eV lower) and at a point near k = (0, 0, 0.79) (2 valleys, 0.11 eV lower). Here k is in the reciprocal axes of the conventional cell. Valleys with a barrier of under 15 meV between them count as one.", "The highest power factor is sought among the dopings of 10¹⁷ to 10²¹ per cm³ that give the coefficient the carriers' own sign, and leave the Fermi level within 0.5 eV of the gap. At 300, 600 and 900 K it is still rising at one of those limits."]}, "run_times": {"this_property": ["r²SCAN+SOC single point with band energies, 3 runs (8 atoms, 81 k-points): from 7 s (bands at 12 k-points) to 13 s (bands at 50 k-points) on 16 vCPUs (Intel Xeon), summing to 32 s.", "r²SCAN+SOC single point with band energies (8 atoms, 81 k-points, bands at 8 k-points): 17 s on 4 vCPUs (Intel Xeon).", "Gaussian-process model of a hybrid's correction to the bands, 4 runs: 2 s each on 4 vCPUs (AMD EPYC), summing to 8 s.", "HSE06+SOC single point with band energies, 3 runs (8 atoms, 54 k-points, light settings): from 1.7 min to 2.1 min (both of those: bands at 15 k-points) on 16 vCPUs (Intel Xeon), summing to 5.9 min.", "BoltzTraP2, band interpolation and Boltzmann transport (8 atoms, 14 bands, 78 irreducible k-points): 7 s on 4 vCPUs (AMD EPYC).", "BoltzTraP2, band interpolation and search for valleys (8 atoms, 14 bands, 78 irreducible k-points): 2 s on 4 vCPUs (AMD EPYC).", "Together these used 1.8 vCPU-hours."]}}